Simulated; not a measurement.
{"material": "amorphous Al₉₃Ti₇ oxide", "family": "amorphous high-κ oxides", "design": {"base": "Al", "second": "Ti", "second_percent": 7, "third": null, "third_percent": 0, "fourth": null, "fourth_percent": 0, "nitrogen": 0}, "nominal_atomic_percent": {"Al": 36.69, "O": 60.55, "Ti": 2.76}, "method": "One cell of this glass, which learned potentials quenched from the melt and DFT then relaxed. One cell's values scatter about the glass's. Springs kept the hot anions from pairing. So fast a quench leaves more disorder than a real glass has, and the composition may really crystallise or unmix. VASP then calculated the cells in r²SCAN+rVV10 at one k-point, without spin. A cell counts as relaxed if no force is over 0.15 eV/Å. A learned potential proposes how the ions follow a strain or a field, and directions in which it slides are pinned. That can leave one cell's modulus a fifth too high. The moduli are Voigt's averages, an upper bound. Neighbours are counted within 1.32 times the cation's usual distance to its three nearest anions, and their means are over the cations. The mean bond length averages each kind of bond's median. The formation energy is from the elements' crystals and molecules, whose runs had their own cutoff and k-meshes, with no correction. The electrons' responses are plain r²SCAN's. The spectrum is of independent electrons on a finer mesh, with the empty bands raised by HSE06's shift. Tauc's line is fitted where α is 30,000 to 100,000 per cm, and no gap is given where it ends well below the cells' lowest transitions. The index is at 633 nm, from ε∞ in a finite field, with that spectrum's dispersion.", "check_against_measurements": {"summary": "Against measurements on dense films and bulk glasses of oxides and oxynitrides, this method's mean error, and its root-mean-square error in a change, were: density 1% low and 5% (45 cases); Young's modulus 18% low and 21% (29 cases); index 1% high and 3% (34 cases); dielectric constant κ 3% low and 37% (76 cases); Tauc gap 13% low and 23% (31 cases, and 1 with no value). Over amorphous materials of all sorts, they were 1% high and 2% for 50 bond lengths, and 1% high and 13% for 53 coordination numbers. No formation energy or thermal conductivity was compared.", "properties": {"density": {"bar": "met", "least_change_taken_as_resolved": "12%"}, "Young's modulus": {"bar": "missed, with an error in a change of 21% (23% among films), against a bar of 11% and 64% for predicting no change", "least_change_taken_as_resolved": "26%"}, "refractive index": {"bar": "missed, with an error in a change of 4.1% among films, against a bar of 3.5% and 19% for predicting no change", "least_change_taken_as_resolved": "7%"}, "dielectric constant κ": {"bar": "missed, with an error in a change of 37% (45% among films), against a bar of 15% and 90% for predicting no change", "least_change_taken_as_resolved": "57%"}, "Tauc gap": {"bar": "missed, with an error in a change of 23%, against a bar of 9% and 39% for predicting no change", "least_change_taken_as_resolved": "26%"}, "mean bond length": {"bar": "missed, with an error in a change of 2.7% among films, against a bar of 2% and 22% for predicting no change", "least_change_taken_as_resolved": "4%"}, "mean coordination number": {"bar": "missed, with an error in a change of 13% (15% among films), against a bar of 10% and 69% for predicting no change", "least_change_taken_as_resolved": "17%"}}}, "atoms_in_the_cell": {"Al": 38, "O": 61, "Ti": 2}, "density_g_per_cm3": 3.166, "youngs_modulus_gpa": 162.68, "mean_coordination": 4.55, "mean_bond_length_angstrom": 1.811, "formation_energy_ev_per_atom": -3.235, "static_dielectric_constant": 8.418, "refractive_index": 1.706, "tauc_gap_ev": 4.423, "bulk_modulus_gpa": 123.044, "shear_modulus_gpa": 63.565, "electronic_dielectric_constant": 2.857, "hse06_gap_between_levels_at_gamma_ev": 3.825, "failures": [], "structure_from_the_learned_potential": {"cubic_cell_side_angstrom": 10.327, "positions_angstrom": {"Al": [[5.838, 0.805, 3.276], [5.461, 3.117, 9.67], [9.054, 0.069, 7.36], [0.592, 2.434, 1.697], [1.58, 7.685, 3.583], [1.283, 9.998, 1.724], [4.445, 6.659, 2.68], [4.521, 3.046, 5.09], [6.283, 0.439, 0.5], [4.467, 8.601, 10.224], [6.999, 5.724, 9.793], [3.076, 4.412, 1.226], [2.185, 5.721, 8.805], [1.388, 2.619, 5.653], [7.592, 5.983, 6.927], [9.918, 5.567, 8.988], [7.827, 6.075, 3.999], [0.589, 2.595, 8.742], [8.261, 3.145, 3.856], [9.864, 4.378, 5.982], [1.967, 10.176, 9.075], [3.717, 1.309, 0.627], [6.556, 7.959, 2.055], [5.817, 3.766, 2.39], [8.876, 7.38, 1.195], [7.219, 2.794, 6.904], [4.047, 8.812, 7.358], [1.292, 6.809, 1.067], [6.92, 8.564, 8.529], [9.316, 10.279, 10.0], [0.424, 4.712, 3.355], [0.092, 10.087, 4.779], [3.625, 1.781, 7.549], [5.974, 8.18, 5.216], [8.202, 2.919, 10.201], [4.904, 4.828, 7.74], [0.976, 8.064, 6.978], [6.011, 0.394, 6.325]], "O": [[10.203, 0.81, 2.155], [3.345, 9.954, 10.157], [6.632, 3.367, 0.862], [6.453, 4.658, 6.885], [1.505, 7.226, 5.496], [9.696, 3.338, 2.83], [7.215, 6.957, 0.672], [4.407, 0.238, 7.208], [7.982, 1.06, 0.365], [4.306, 7.701, 5.909], [7.311, 6.936, 5.498], [2.244, 9.132, 7.636], [6.78, 9.708, 2.197], [9.03, 9.108, 1.109], [4.522, 4.997, 2.152], [5.753, 2.194, 6.018], [10.067, 2.668, 0.095], [9.9, 1.054, 8.518], [6.248, 8.954, 6.922], [5.039, 2.551, 3.49], [3.083, 6.753, 3.695], [1.007, 4.428, 9.079], [4.361, 7.787, 8.718], [1.253, 9.388, 3.692], [5.813, 7.292, 3.594], [3.094, 2.32, 5.898], [0.423, 3.155, 7.036], [9.24, 5.465, 7.259], [7.185, 2.825, 8.693], [4.948, 0.721, 1.76], [7.485, 1.638, 3.249], [5.205, 1.365, 9.756], [7.085, 4.496, 3.429], [2.173, 1.57, 8.586], [3.86, 3.116, 0.434], [8.485, 4.766, 9.787], [4.804, 7.775, 1.398], [7.228, 6.841, 8.401], [1.913, 8.29, 1.689], [4.246, 4.788, 5.201], [8.517, 9.298, 8.666], [10.103, 6.636, 0.203], [9.359, 5.347, 4.494], [5.741, 9.992, 4.687], [1.627, 3.945, 2.096], [0.905, 6.844, 8.265], [0.723, 9.877, 10.239], [0.684, 6.374, 2.702], [3.311, 5.628, 7.468], [6.124, 9.241, 9.941], [7.666, 0.915, 6.758], [2.585, 5.89, 0.255], [5.462, 5.003, 9.429], [0.47, 1.384, 4.985], [1.165, 4.242, 4.934], [8.207, 7.27, 2.803], [8.434, 3.269, 5.637], [4.42, 3.205, 8.105], [8.849, 9.716, 4.096], [2.121, 1.282, 1.479], [10.14, 9.311, 6.415]], "Ti": [[3.21, 6.217, 5.561], [8.547, 0.101, 2.544]]}}, "structure_relaxed_by_dft": {"cubic_cell_side_angstrom": 10.322, "positions_angstrom": {"Al": [[5.836, 0.801, 3.27], [5.466, 3.112, 9.669], [9.06, 0.079, 7.356], [0.592, 2.439, 1.695], [1.578, 7.686, 3.584], [1.289, 9.997, 1.728], [4.443, 6.651, 2.68], [4.515, 3.039, 5.081], [6.28, 0.42, 0.492], [4.442, 8.575, 10.217], [7.004, 5.723, 9.799], [3.08, 4.405, 1.224], [2.199, 5.742, 8.799], [1.389, 2.621, 5.653], [7.589, 5.975, 6.928], [9.925, 5.567, 8.988], [7.823, 6.077, 4.003], [0.602, 2.606, 8.741], [8.258, 3.149, 3.854], [9.859, 4.376, 5.983], [1.961, 10.181, 9.068], [3.719, 1.305, 0.622], [6.555, 7.954, 2.062], [5.817, 3.764, 2.388], [8.879, 7.376, 1.206], [7.208, 2.789, 6.897], [4.027, 8.8, 7.359], [1.294, 6.804, 1.068], [6.941, 8.567, 8.524], [9.325, 10.28, 9.998], [0.424, 4.713, 3.354], [0.087, 10.085, 4.775], [3.634, 1.784, 7.548], [5.96, 8.168, 5.221], [8.201, 2.919, 10.192], [4.904, 4.835, 7.755], [0.968, 8.064, 6.97], [6.008, 0.385, 6.323]], "O": [[10.194, 0.812, 2.149], [3.345, 9.951, 10.146], [6.635, 3.359, 0.865], [6.439, 4.66, 6.88], [1.501, 7.229, 5.489], [9.69, 3.341, 2.823], [7.217, 6.955, 0.679], [4.398, 0.232, 7.198], [7.979, 1.052, 0.357], [4.295, 7.695, 5.911], [7.306, 6.935, 5.504], [2.225, 9.145, 7.622], [6.782, 9.704, 2.177], [9.031, 9.105, 1.107], [4.522, 4.99, 2.15], [5.743, 2.185, 6.016], [10.061, 2.668, 0.091], [9.915, 1.054, 8.511], [6.232, 8.94, 6.932], [5.044, 2.549, 3.484], [3.079, 6.756, 3.692], [1.026, 4.434, 9.067], [4.264, 7.747, 8.724], [1.241, 9.389, 3.681], [5.808, 7.287, 3.597], [3.093, 2.323, 5.9], [0.418, 3.152, 7.032], [9.239, 5.463, 7.262], [7.189, 2.823, 8.684], [4.944, 0.712, 1.757], [7.482, 1.642, 3.243], [5.212, 1.36, 9.748], [7.083, 4.501, 3.423], [2.186, 1.583, 8.597], [3.863, 3.109, 0.432], [8.489, 4.764, 9.782], [4.807, 7.77, 1.401], [7.216, 6.839, 8.399], [1.917, 8.289, 1.685], [4.234, 4.784, 5.162], [8.527, 9.299, 8.662], [10.099, 6.634, 0.205], [9.349, 5.336, 4.493], [5.749, 9.978, 4.681], [1.632, 3.942, 2.099], [0.905, 6.852, 8.262], [0.729, 9.883, 10.244], [0.681, 6.371, 2.703], [3.308, 5.604, 7.445], [6.099, 9.216, 9.916], [7.661, 0.91, 6.759], [2.588, 5.883, 0.261], [5.468, 4.998, 9.44], [0.466, 1.387, 4.984], [1.166, 4.242, 4.933], [8.204, 7.274, 2.812], [8.423, 3.266, 5.635], [4.428, 3.207, 8.105], [8.838, 9.717, 4.092], [2.124, 1.289, 1.486], [10.128, 9.307, 6.403]], "Ti": [[3.198, 6.202, 5.549], [8.541, 0.105, 2.535]]}}, "run_times": ["melt and quench on the learned potential PET-MAD-S 1.6 (with VASP's single points, to correct its pressure), 6 runs (99 to 101 atoms): 6,086 to 7,082 s each on 4 vCPUs (AMD EPYC, Intel Xeon).", "r²SCAN+rVV10 relaxation in VASP, 6 runs (99 to 101 atoms): 290 to 433 s each on 16 vCPUs (AMD EPYC, Intel Xeon).", "r²SCAN response to a field in VASP, 4 runs (99 to 101 atoms): 548 to 1,155 s each on 16 vCPUs (AMD EPYC, Intel Xeon).", "r²SCAN+rVV10 force constants in VASP, 4 runs (99 to 101 atoms): 338 to 1,841 s each on 16 vCPUs (AMD EPYC, Intel Xeon).", "r²SCAN+rVV10 elastic constants in VASP, 6 runs (99 to 101 atoms): 629 to 1,058 s each on 16 vCPUs (AMD EPYC, Intel Xeon).", "HSE06 levels in VASP, 4 runs (99 to 101 atoms): 88 to 131 s each on 16 vCPUs (AMD EPYC, Intel Xeon).", "r²SCAN optical spectrum in VASP, 4 runs (99 to 101 atoms): 321 to 488 s each on 16 vCPUs (AMD EPYC, Intel Xeon)."]}